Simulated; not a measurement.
{"formula": "CoSb2O6", "space_group": "P4_2/mnm", "property": "relaxed structure and ground state", "method": {"name": "BEEF-vdW", "program": "VASP 6.6.1", "in_general": "The crystal is relaxed with density functional theory in VASP, a plane-wave PAW code, using BEEF-vdW, a nonlocal van der Waals functional that was trained on molecules, solids and surfaces, with spin. DFT starts from a learned potential's guess (PET-MAD or PET-OMat) where that lies near the starting structure, and from the starting structure too where the guess goes far. A few collinear magnetic orders are tried wherever a moment survives, and the relaxation keeps the starting symmetry unless such an order lowers it. All this is at 0 K, for perfectly ordered crystals, without zero-point energy, spin–orbit coupling or a Hubbard U. VASP gives the energies, forces and stresses, and our own optimiser moves the atoms and the cell, with the stress corrected for the finite cutoff.", "caveats": ["The ground state's runs didn't search the filling of the open d or f shell, so a state of lower energy, perhaps with a gap, may have been missed."]}, "values": {"volume_Å3_per_atom": 11.87, "density_g_per_cm3": 6.19, "formation_energy_eV_per_atom": -1.228, "band_gap_eV": 0.0, "magnetic_order": "antiferromagnetic", "net_spin_moment_μB_per_formula_unit": 0.0, "largest_atomic_spin_moment_μB": 2.54}, "structure": {"cell": {"a": 4.743, "c": 9.5}, "sites": [["Co", "2a", 0, 0, 0], ["Sb", "4e", 0, 0, 0.3323], ["O", "4f", 0.3083, 0.3083, 0], ["O", "8j", 0.3036, 0.3036, 0.3291]], "relaxed_in": "BEEF-vdW", "starting_structure": "a measured one from the Crystallography Open Database", "before_relaxation": {"space_group": "P4_2/mnm", "cell": {"a": 4.65, "c": 9.276}, "sites": [["Co", "2a", 0, 0, 0], ["Sb", "4e", 0, 0, 0.3358], ["O", "4f", 0.3082, 0.3082, 0], ["O", "8j", 0.3026, 0.3026, 0.3264]]}}, "measured": ["Measured at an unlisted temperature: a = 4.650 Å and c = 9.276 Å (Reimers et al., Journal of Solid State Chemistry 83, 20, 1989; COD 1530639). The relaxed volume is 6.5% larger. In the measured cell, the relaxed fractional coordinates put every atom within 0.04 Å of its measured place."], "notes_on_the_results": {"notes": ["Relaxed CoSb₂O₆: space group P4_2/mnm, 18 atoms in the primitive cell, 11.87 Å³ per atom, 6.19 g/cm³", "Neighbours: Co has 6 O (2 at 2.07 and 4 at 2.09 Å) [CoO₆ octahedron, angles 78 to 102°]. Sb has 6 O (2 at 2.02, 2 at 2.04 and 2 at 2.05 Å) [SbO₆ octahedron, angles 78 to 100°]. O1 has 2 Sb at 2.05 Å and 1 Co at 2.07 Å. O2 has 2 Sb at 2.02 and 2.04 Å and 1 Co at 2.09 Å. The shortest Co–Sb distance is 3.16 Å and Sb–Sb 3.19 Å.", "Formation energy: −1.228 eV per atom, from ferromagnetic hcp Co (space group P6_3/mmc), rhombohedral Sb (space group R-3m) and O₂ molecules.", "Magnetism: undecided, since the lowest states are too close to rank with confidence. One has a net moment of 3.1 μB per formula unit, and the results here are for another, which is antiferromagnetic, with no net moment. Spins are opposed in half of the Co–Co pairs at 4.74 Å and in half at 5.81 Å. The spins form (100) layers 2.4 Å apart, two up and two down. The moments within atomic spheres, whose radii are about 0.4 of each atom's shortest bond and so grow with it, are Co ±2.54, O1 ±0.04, O2 ±0.05 μB.", "This is the lowest state found from six collinear starts. On the structure relaxed from parallel spins, rougher runs with fewer k-points give the states these energies in meV per Co, by the share of Co–Co pairs that are opposed: this order (half at 4.74 Å and half at 5.81 Å), −9.0; parallel, 0; none at 4.74 Å and half at 5.81 Å, +3.1; all at 4.74 Å and half at 5.81 Å, +4.2. With the full k-points, and relaxed only where that promised a gain, this state lies 6.1 meV per Co below parallel spins. Relaxing this order promised next to no gain, so its structure is the one to which the parallel start relaxed. The list leaves out further states, from +7.9 up.", "Band gap (BEEF-vdW): none, or under 0.05 eV, as the valence and conduction bands touch or nearly do. The density of states at the Fermi level, averaged over about 0.1 eV, is 0.15 per eV per atom."]}, "run_times": {"this_calculation": ["VASP, BEEF-vdW single point, 10 runs: from 63 s (18 atoms, 64 k-points, light settings) to 30 min (36 atoms, 108 k-points, spin-polarised) on 32 vCPUs (AMD EPYC), summing to 62 min.", "The learned potential PET-OMat, finite-difference Hessian to precondition DFT's relaxation (18 atoms): 15 s on 4 vCPUs (AMD EPYC).", "VASP, BEEF-vdW relaxation (18 atoms, 100 k-points, spin-polarised, 4 steps): 8.8 min on 32 vCPUs (AMD EPYC).", "VASP, BEEF-vdW single point with band energies, 4 runs (36 atoms, 108 k-points, spin-polarised): from 31 min (bands at 10 k-points) to 2.4 h (bands at 168 k-points) on 32 vCPUs (AMD EPYC), summing to 5.1 h.", "Together these used 202 vCPU-hours."]}}